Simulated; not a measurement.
{"formula": "KAuTe", "space_group": "P6_3/mmc", "property": "phonon-limited electrical resistivity", "method": {"name": "An attempt at harmonic phonons and their coupling to the electrons by linear response in r²SCAN, without spin–orbit coupling, and then at the Boltzmann equation, whose result our own script scales to the converged plasma energy", "program": "dft"}, "notes": ["The DFT code relaxed the crystal again in r²SCAN, where its volume is 3.3% larger and its cell's proportions change by 2%. Linear response gave its harmonic phonons and their coupling to the electrons, on a mesh that stands for a supercell 14 Å wide. The electrons' smearing of 0.4 eV, with which the phonons were calculated, can hide a weak charge-density wave. For the sums over the Fermi surface, the phonons and their coupling were interpolated onto a much denser mesh.", "Spin–orbit coupling is left out, which may matter with Au.", "The second relaxation and the linear response have no dispersion forces."], "caution": "Some of these results are doubtful; see the notes after them.", "structure": {"cell": {"a": 4.696, "c": 9.538}, "sites": [["K", "2a", 0, 0, 0], ["Au", "2c", "1/3", "2/3", 0.25], ["Te", "2d", "1/3", "2/3", 0.75]], "relaxed_in": "r²SCAN+rVV10", "starting_structure": "a measured one from the Crystallography Open Database"}, "values": {"resistivity_300K_microohm_cm": null}, "ground_state": {"method": "r²SCAN+rVV10", "program": "dft", "energy_above_hull_meV_per_atom": 0, "magnetic_order": "none"}, "notes_on_the_results": {"notes": ["No value is given. It is a semimetal or a poor metal, with a plasma energy of 0.7 eV in r²SCAN, whose few carriers depend too much on the functional and the mesh.", "Along one direction its plasma energy is only 0.094 eV, so it hardly conducts that way, and the Boltzmann equation is unsure there. The run's numbers follow all the same. They may be far off.", "By the Boltzmann equation, phonons give a perfect crystal 69.9 μΩ cm at 300 K, as the inverse of its mean conductivity. It is 46.8 in the plane of a and b, and 6026 along c.", "Carriers, in r²SCAN: a plasma energy of 0.68 eV, 0.03 states per eV per atom at the Fermi level, and a root mean square speed of 0.46 × 10⁶ m/s. The plasma energy is a root mean square over directions. It is 0.831 in the plane of a and b, and 0.0942 along c.", "Scattering: λ = 0.04, and λ_tr = 0.05 with each collision counted by how much it turns the current. Half of λ_tr comes from phonons under 14.5 meV. The lifetime, by Drude's formula, is 151 fs.", "In μΩ cm, the resistivity is 1207 λ_tr over the square of the plasma energy in eV, times 0.98 for how fully 300 K excites the phonons, and times 0.59 for the rest: the current favours the states that scatter least, and the bands change within kT of the Fermi level. With only the temperature and the phonons' excitation changed, as in Ziman's formula, it rises by 0.349% per K at 300 K, and falls to 13.2 μΩ cm at 77 K, where that formula errs high. Half of the resistivity at 77 K comes from phonons under 14.5 meV.", "The mean free path, weighted by the current, is 105 nm. A square wire 8 nm wide along a, the best of three directions at right angles, would have 340 μΩ cm, if its walls scatter every electron diffusely. Wires in other directions may differ: in our two tests on cubic metals, they gave up to 7% more in NiAl, and about twice as much in ReO₃.", "By Drude's formula, the resistivity is scaled from the plasma energy on the Fermi surface's mesh to the converged one. The mean free path isn't scaled, and its change with the mesh isn't given. With an eighth of the points on the mesh for the Fermi surface, the resistivity comes out 10% lower, and changes by up to 10% along single directions, and the wire's differs by 2%. The density of states on the mesh for the Fermi surface is 4% above the converged one, so λ is probably about as much too high. The figure that is given for the states at the Fermi level is the converged one, and not the mesh's. The phonons' own mesh wasn't refined. At q = (0.5, 0, 0) and q = (0.5, 0, 0.5) in the reciprocal axes of the cell that is given, where a distortion would double the primitive cell, the phonons are merely interpolated, so an instability there could be missed. Correcting the interpolated phonons on a finer mesh of k-points moves λ by an estimated 20%, so it is rougher than usual.", "The remaining notes are on the crystal's structure and ground state.", "The ground state's bands, in r²SCAN+rVV10, touch or overlap only slightly, and that functional can close a real gap."], "on_the_method": {"known_error": "In our tests it gave 0.35 to 1.6 times the measured resistivities of 37 compounds, and typically 0.85 times. Those runs had passed the checks that this one failed."}}, "run_times": {"this_property": ["r²SCAN single point, 2 runs (6 atoms): 6 s (75 k-points) and 14 s (605 k-points) on 4 vCPUs (Intel Xeon).", "r²SCAN relaxation, 2 runs (6 atoms): 11 s (108 k-points, 5 steps) and 14 s (256 k-points, 3 steps) on 4 vCPUs (Intel Xeon).", "r²SCAN DFPT electron–phonon coupling with its ground state, Boltzmann resistivity and Eliashberg equations (6 atoms, 144 k-points, 18-point q-mesh, 3,888-point fine k- and q-mesh): 22 min on 16 vCPUs (Intel Xeon).", "Together these used 5.9 vCPU-hours."]}}